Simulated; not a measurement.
{"formula": "Rb4HgF7", "space_group": "C2/m", "property": "altermagnetism and spin splitting", "method": {"name": "r²SCAN", "program": "dft", "known_error": "Its classing of a given order agreed with a second analysis for all 137 antiferromagnets in our tests, so it is as sure as the calculated order and structure."}, "notes": ["These values belong to the calculated collinear order, which may well not be the real one, and another order would have others.", "The values leave out spin–orbit coupling.", "The remaining notes are on the crystal's structure and ground state.", "r²SCAN can choose the wrong magnetic order, or give one to a crystal that really has none."], "caution": "The crystal's structure or ground state is in some doubt; see the notes after the results.", "structure": {"cell": {"a": 13.716, "b": 4.751, "c": 9.231, "beta": 124.73}, "sites": [["Rb", "4i", 0.2634, 0, 0.6581], ["Rb", "4i", 0.423, 0, 0.2336], ["Hg", "2a", 0, 0, 0], ["F", "2b", 0, 0.5, 0], ["F", "4i", 0.0743, 0, 0.2681], ["F", "4i", 0.1643, 0, 0.0301], ["F", "4i", 0.3586, 0, 0.4614]], "relaxed_in": "r²SCAN", "starting_structure": "a calculated one from the Alexandria database"}, "values": {"is_altermagnet": false, "largest_spin_moment_within_a_sphere_μB": 0.32}, "ground_state": {"method": "r²SCAN", "program": "dft", "energy_above_hull_meV_per_atom": 10, "magnetic_order": "antiferromagnetic", "kind_of_order_is_decided_in_this_method": false}, "notes_on_the_results": {"notes": ["In the calculated order, spins are opposed in all of the Hg–Hg pairs at 4.75 Å. The real crystal's pattern can be another.", "It isn't an altermagnet, since a translation takes one spin's atoms to the other's, which makes the two spins' bands the same at every k-point. None of the orders that were searched is one.", "The remaining notes are on the crystal's structure and ground state.", "The magnetic order is undecided, since the lowest states are too close to rank with confidence.", "The gap depends on the order: in r²SCAN and on the same k-points, another state, with a net moment of 1.0 μB per formula unit, has a gap that is 0.14 eV narrower.", "At its size, the gap in r²SCAN is typically 20 to 40% too narrow, by our tests, and can be under half the real one."]}}